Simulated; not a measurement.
{"series": "Wet etching by Cl₂, as an oxidant, with 3 further water molecules: In(OH)₂(H₂O) bound to an element of group V", "what_changes": "the group that leaves", "about": "These values are gathered from the members' own records, and the series may have further members that aren't given here. A pair of members is compared in the methods that have both. The methods disagree on it if two put it in opposite orders, each by more than any stated margin, and it's otherwise too close to tell if one is within that margin. Signs are counted likewise. A percentage is null where the mean size is within the margin. Agreement between methods doesn't show that they're right.", "quantities": [{"quantity": "the free-energy barrier at 25 °C, in kJ/mol, as the largest rise from the separate reactants, their complex or an intermediate", "methods_and_checks": ["Each cluster is a free molecule, whose name gives the bond that breaks after a dash, or as atoms 1 and 2 of its SMILES, and one step's rate isn't a film's etch rate. The functionals' values are def2-TZVPD single points by PySCF 2.15.1, in SMD water unless another continuum is named, on B3LYP-D4's structures, which a learned potential proposed, and with B3LYP-D4's vibrations. Any CCSD(T) is Psi4 1.11's DLPNO, with MP2's correction to the basis limit and ωB97M-V's solvation. The separate reactants are the cluster alone, and the etchant with its waters, each at 1 mol/L but for water, which is pure. Every method's barrier is along the path whose top is the lowest found by ωB97M-V, though it may start from a minimum beside that path, and every method's highest free energy is on that same path, which needn't be the lowest by the other methods. These calculations missed their check against measurements. ωB97M-V's barriers are 13 kJ/mol (17%) off on average for molecules in water, and order 49 of 53 clearly different pairs rightly, but its differences are about as far off as the measured ones are large. Against films' etch rates it's 27 kJ/mol (30%) off for Si, Ge and their compounds, and 44 (54%) too low for metals' oxides. It orders only 24 of 35 clear pairs of films rightly, and wrongly makes nitride faster than silica in dilute HF, and Ge slower than Si in H₂O₂.", "A metal starts with at most four neighbours here, fewer than it has in many solids, and so may react far more easily than its film. Its levels include its uptake of water, which is taken to be fast, so they aren't like for like with a nonmetal's. It can take up only the case's own few waters, which it shares with any second metal, so it may still have too few.", "The products' complex is the lowest oxidised form that was found, which may lie further steps beyond the last saddle."], "members": [{"member": "In(OH)₂(H₂O)–PH₂", "note": "Oxidation in several steps. Its record lists a doubt.", "ωB97M-V": 3.7, "PBE0-D3(BJ)": 7.7, "r²SCAN-D4": 10.6, "LC-ωPBE-D3(BJ)": 8.1, "ωB97M-V in C-PCM": 8.6}, {"member": "In(OH)₂(H₂O)–AsH₂", "note": "Oxidation in several steps. Its record lists a doubt.", "PBE0-D3(BJ)": 5.6, "r²SCAN-D4": 1.9, "LC-ωPBE-D3(BJ)": 7.6, "ωB97M-V in C-PCM": 7.8}]}, {"quantity": "the path's highest free energy above the separate reactants at 25 °C, in kJ/mol", "methods_and_checks": ["Each cluster is a free molecule, whose name gives the bond that breaks after a dash, or as atoms 1 and 2 of its SMILES, and one step's rate isn't a film's etch rate. The functionals' values are def2-TZVPD single points by PySCF 2.15.1, in SMD water unless another continuum is named, on B3LYP-D4's structures, which a learned potential proposed, and with B3LYP-D4's vibrations. Any CCSD(T) is Psi4 1.11's DLPNO, with MP2's correction to the basis limit and ωB97M-V's solvation. The separate reactants are the cluster alone, and the etchant with its waters, each at 1 mol/L but for water, which is pure. Every method's barrier is along the path whose top is the lowest found by ωB97M-V, though it may start from a minimum beside that path, and every method's highest free energy is on that same path, which needn't be the lowest by the other methods. These calculations missed their check against measurements. ωB97M-V's barriers are 13 kJ/mol (17%) off on average for molecules in water, and order 49 of 53 clearly different pairs rightly, but its differences are about as far off as the measured ones are large. Against films' etch rates it's 27 kJ/mol (30%) off for Si, Ge and their compounds, and 44 (54%) too low for metals' oxides. It orders only 24 of 35 clear pairs of films rightly, and wrongly makes nitride faster than silica in dilute HF, and Ge slower than Si in H₂O₂.", "A metal starts with at most four neighbours here, fewer than it has in many solids, and so may react far more easily than its film. Its levels include its uptake of water, which is taken to be fast, so they aren't like for like with a nonmetal's. It can take up only the case's own few waters, which it shares with any second metal, so it may still have too few.", "The products' complex is the lowest oxidised form that was found, which may lie further steps beyond the last saddle."], "members": [{"member": "In(OH)₂(H₂O)–PH₂", "ωB97M-V": -3.3, "PBE0-D3(BJ)": -0.2, "r²SCAN-D4": 1.6, "LC-ωPBE-D3(BJ)": -8.0, "ωB97M-V in C-PCM": -16.5}, {"member": "In(OH)₂(H₂O)–AsH₂", "ωB97M-V": 3.6, "PBE0-D3(BJ)": -3.2, "r²SCAN-D4": 0.5, "LC-ωPBE-D3(BJ)": -0.4, "ωB97M-V in C-PCM": -8.1}], "agreement": {"margin": 4.0, "all methods": {"on_each_member's_sign": {"agree": 0, "disagree": 0, "too_close_to_tell": 2}, "on_each_pair's_order": {"agree": 0, "disagree": 0, "too_close_to_tell": 1}}, "PBE0-D3(BJ) against ωB97M-V": {"on_each_member's_sign": {"agree": 0, "disagree": 0, "too_close_to_tell": 2}, "on_each_pair's_order": {"agree": 0, "disagree": 0, "too_close_to_tell": 1}, "mean_difference": -1.85, "mean_absolute_difference_as_percent_of_the_mean_size": null, "mean_absolute_difference_in_changes_between_members_as_percent_of_their_mean_size": 143.5}, "r²SCAN-D4 against ωB97M-V": {"on_each_member's_sign": {"agree": 0, "disagree": 0, "too_close_to_tell": 2}, "on_each_pair's_order": {"agree": 0, "disagree": 0, "too_close_to_tell": 1}, "mean_difference": 0.9, "mean_absolute_difference_as_percent_of_the_mean_size": null, "mean_absolute_difference_in_changes_between_members_as_percent_of_their_mean_size": 115.9}, "LC-ωPBE-D3(BJ) against ωB97M-V": {"on_each_member's_sign": {"agree": 0, "disagree": 0, "too_close_to_tell": 2}, "on_each_pair's_order": {"agree": 1, "disagree": 0}, "mean_difference": -4.35, "mean_absolute_difference_as_percent_of_the_mean_size": null, "mean_absolute_difference_in_changes_between_members_as_percent_of_their_mean_size": 10.1}, "ωB97M-V in C-PCM against ωB97M-V": {"on_each_member's_sign": {"agree": 0, "disagree": 0, "too_close_to_tell": 2}, "on_each_pair's_order": {"agree": 1, "disagree": 0}, "mean_difference": -12.4, "mean_absolute_difference_as_percent_of_the_mean_size": null, "mean_absolute_difference_in_changes_between_members_as_percent_of_their_mean_size": 21.7}}}, {"quantity": "the free energy of the whole reaction with the neutral reagent, between separate molecules with no explicit water at 25 °C, in kJ/mol", "methods_and_checks": ["Each cluster is a free molecule, whose name gives the bond that breaks after a dash, or as atoms 1 and 2 of its SMILES, and one step's rate isn't a film's etch rate. The functionals' values are def2-TZVPD single points by PySCF 2.15.1, in SMD water unless another continuum is named, on B3LYP-D4's structures, which a learned potential proposed, and with B3LYP-D4's vibrations. Any CCSD(T) is Psi4 1.11's DLPNO, with MP2's correction to the basis limit and ωB97M-V's solvation. The separate reactants are the cluster alone, and the etchant with its waters, each at 1 mol/L but for water, which is pure.", "Against eight measured equilibria, ωB97M-V's net reactions are 28 kJ/mol (109%) too favourable for the four in which HF replaces a borate's OH, and 6 (47%) off on average for the rest."], "members": [{"member": "In(OH)₂(H₂O)–PH₂", "ωB97M-V": -253.8, "PBE0-D3(BJ)": -245.5, "r²SCAN-D4": -250.7, "LC-ωPBE-D3(BJ)": -257.5, "CCSD(T)": -252.8, "ωB97M-V in C-PCM": -250.0}, {"member": "In(OH)₂(H₂O)–AsH₂", "ωB97M-V": -260.8, "PBE0-D3(BJ)": -252.6, "r²SCAN-D4": -257.9, "LC-ωPBE-D3(BJ)": -265.0, "CCSD(T)": -259.7, "ωB97M-V in C-PCM": -249.9}], "agreement": {"margin": 4.0, "all methods": {"on_each_member's_sign": {"agree": 2, "disagree": 0}, "on_each_pair's_order": {"agree": 0, "disagree": 0, "too_close_to_tell": 1}}, "PBE0-D3(BJ) against ωB97M-V": {"on_each_member's_sign": {"agree": 2, "disagree": 0}, "on_each_pair's_order": {"agree": 1, "disagree": 0}, "mean_difference": 8.25, "mean_absolute_difference_as_percent_of_the_mean_size": 3.2, "mean_absolute_difference_in_changes_between_members_as_percent_of_their_mean_size": 1.4}, "r²SCAN-D4 against ωB97M-V": {"on_each_member's_sign": {"agree": 2, "disagree": 0}, "on_each_pair's_order": {"agree": 1, "disagree": 0}, "mean_difference": 3.0, "mean_absolute_difference_as_percent_of_the_mean_size": 1.2, "mean_absolute_difference_in_changes_between_members_as_percent_of_their_mean_size": 2.9}, "LC-ωPBE-D3(BJ) against ωB97M-V": {"on_each_member's_sign": {"agree": 2, "disagree": 0}, "on_each_pair's_order": {"agree": 1, "disagree": 0}, "mean_difference": -3.95, "mean_absolute_difference_as_percent_of_the_mean_size": 1.5, "mean_absolute_difference_in_changes_between_members_as_percent_of_their_mean_size": 7.1}, "CCSD(T) against ωB97M-V": {"on_each_member's_sign": {"agree": 2, "disagree": 0}, "on_each_pair's_order": {"agree": 1, "disagree": 0}, "mean_difference": 1.05, "mean_absolute_difference_as_percent_of_the_mean_size": 0.4, "mean_absolute_difference_in_changes_between_members_as_percent_of_their_mean_size": 1.4}, "ωB97M-V in C-PCM against ωB97M-V": {"on_each_member's_sign": {"agree": 2, "disagree": 0}, "on_each_pair's_order": {"agree": 0, "disagree": 0, "too_close_to_tell": 1}, "mean_difference": 7.35, "mean_absolute_difference_as_percent_of_the_mean_size": 2.9, "mean_absolute_difference_in_changes_between_members_as_percent_of_their_mean_size": 101.4}}}]}